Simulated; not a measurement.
{"material": "amorphous Ge₃₁Sb₁₁Te₅₈", "family": "selector and phase-change alloys", "design": {"base": "Te", "second": "Sb", "second_percent": 11, "third": "Ge", "third_percent": 31, "fourth": null, "fourth_percent": 0}, "nominal_atomic_percent": {"Ge": 31.0, "Sb": 11.0, "Te": 58.0}, "method": "One cell of this glass, which learned potentials quenched from the melt and DFT then relaxed. One cell's values scatter about the glass's. The melts were cooled under a load, which was chosen to bring six trial glasses near their measured densities. So fast a quench leaves more disorder than a real glass has, and the composition may really crystallise or unmix. VASP then calculated the cells in r²SCAN+rVV10 at one k-point, without spin. A cell counts as relaxed if no force is over 0.15 eV/Å. A learned potential proposes how the ions follow a strain or a field, and directions in which it slides are pinned. That can leave one cell's modulus a fifth too high. The moduli are Voigt's averages, an upper bound. Neighbours are counted within 0.4 Å of the sum of their covalent radii but not across four-membered rings, and their means are over the atoms. The mean bond length averages each kind of bond's median. The formation energy is from the elements' crystals and molecules, whose runs had their own cutoff and k-meshes, with no correction. The electrons' responses are plain r²SCAN's. The spectrum is of independent electrons on a finer mesh, with the empty bands raised by HSE06's shift. Tauc's line is fitted where α is 100,000 to 400,000 per cm. The index is at 1550 nm, from that spectrum alone. The index leaves out the defects' absorption, below the Tauc gap or under 0.25 eV in r²SCAN. A nearly gapless cell's index can be a fifth from the others'.", "check_against_measurements": {"summary": "Against measurements on chalcogenide films and glasses, this method's mean error, and its root-mean-square error in a change, were: density 3% low and 4% (32 cases, and 1 with no value); Young's modulus 14% low and 20% (32 cases); index 7% high and 11% (18 cases); dielectric constant κ 4% high and 24% (8 cases, and 2 with no value); Tauc gap 22% low and 29% (27 cases). Over amorphous materials of all sorts, they were 1% high and 2% for 50 bond lengths, and 1% high and 13% for 53 coordination numbers. Between like materials the Tauc gap did no better than predicting no change. There were too few cases to judge dielectric constant κ. No formation energy or thermal conductivity was compared.", "properties": {"density": {"bar": "met", "least_change_taken_as_resolved": "10%"}, "Young's modulus": {"bar": "missed, with an error in a change of 20%, against a bar of 13% and 44% for predicting no change", "least_change_taken_as_resolved": "22%"}, "refractive index": {"bar": "missed, with an error in a change of 11%, against a bar of 3.5% and 22% for predicting no change", "least_change_taken_as_resolved": "13%"}, "mean bond length": {"bar": "missed, with an error in a change of 2.7% among films, against a bar of 2% and 22% for predicting no change", "least_change_taken_as_resolved": "4%"}, "mean coordination number": {"bar": "missed, with an error in a change of 13% (15% among films), against a bar of 10% and 69% for predicting no change", "least_change_taken_as_resolved": "17%"}}, "failed": {"Tauc gap, between like materials": "an error in a change of 29%, against a bar of 9% and 24% for predicting no change"}}, "atoms_in_the_cell": {"Ge": 32, "Sb": 12, "Te": 60}, "density_g_per_cm3": 5.683, "youngs_modulus_gpa": 22.957, "mean_coordination": 2.846, "mean_bond_length_angstrom": 2.806, "formation_energy_ev_per_atom": 0.039, "bulk_modulus_gpa": 20.812, "shear_modulus_gpa": 8.721, "failures": [], "structure_from_the_learned_potential": {"cubic_cell_side_angstrom": 14.805, "positions_angstrom": {"Ge": [[1.531, 12.025, 13.314], [13.475, 13.228, 10.515], [9.425, 5.573, 2.554], [11.96, 10.026, 9.679], [7.048, 5.85, 12.017], [5.711, 2.708, 2.401], [2.749, 7.114, 6.345], [12.531, 7.245, 5.868], [3.429, 14.366, 0.405], [13.086, 3.497, 13.307], [11.112, 3.183, 4.73], [9.308, 0.692, 10.117], [10.515, 8.47, 1.564], [4.405, 10.431, 6.281], [0.373, 9.855, 12.844], [3.983, 3.526, 13.723], [11.655, 1.308, 1.097], [3.124, 0.482, 3.956], [4.526, 9.814, 0.659], [0.388, 2.668, 3.69], [1.064, 1.17, 12.631], [11.007, 12.292, 2.517], [0.672, 2.815, 10.401], [9.136, 0.984, 1.33], [9.987, 8.272, 10.499], [9.597, 12.981, 7.212], [13.686, 9.673, 2.788], [11.472, 0.656, 4.448], [13.048, 3.488, 8.109], [8.791, 8.928, 14.302], [0.464, 9.659, 8.507], [11.39, 9.515, 5.404]], "Sb": [[5.983, 2.533, 9.955], [1.335, 6.028, 12.458], [7.355, 12.774, 14.228], [8.989, 4.852, 7.726], [3.041, 3.122, 7.026], [8.672, 2.39, 13.446], [0.761, 6.797, 1.468], [6.935, 7.694, 5.159], [6.187, 9.719, 11.409], [6.08, 13.273, 3.425], [5.169, 13.858, 7.705], [2.733, 10.84, 9.456]], "Te": [[4.163, 11.82, 13.637], [7.361, 0.297, 12.054], [3.745, 0.977, 12.764], [12.822, 7.222, 3.13], [5.405, 1.219, 4.949], [4.276, 4.89, 11.388], [13.616, 4.101, 5.514], [9.483, 9.934, 3.606], [1.405, 13.217, 10.963], [9.78, 6.911, 12.82], [0.613, 13.912, 14.804], [13.25, 4.408, 10.93], [6.195, 0.2, 1.017], [3.379, 1.194, 9.056], [3.277, 12.785, 3.146], [0.752, 3.545, 14.244], [12.031, 14.073, 6.541], [0.58, 8.697, 6.063], [1.208, 0.919, 5.664], [10.067, 13.267, 14.737], [14.196, 1.171, 8.744], [11.466, 4.971, 14.784], [1.816, 5.068, 4.059], [3.121, 6.564, 14.682], [4.288, 8.661, 8.221], [9.963, 10.255, 7.415], [12.652, 3.567, 2.073], [13.723, 11.773, 8.219], [7.467, 7.731, 9.767], [10.068, 12.956, 9.831], [9.213, 14.349, 3.68], [14.039, 7.608, 13.823], [9.873, 6.202, 5.207], [2.804, 1.929, 1.817], [2.453, 8.765, 11.691], [6.675, 11.649, 6.092], [12.908, 11.037, 12.104], [5.952, 5.013, 5.514], [12.323, 10.388, 0.71], [13.131, 11.41, 4.67], [8.599, 3.919, 10.795], [6.584, 3.981, 14.546], [4.207, 8.63, 4.367], [2.535, 12.171, 6.803], [5.233, 4.848, 8.276], [13.782, 7.947, 9.775], [6.196, 8.165, 13.921], [8.493, 3.109, 3.166], [6.802, 10.941, 1.709], [5.4, 12.637, 10.187], [11.06, 6.507, 8.727], [10.534, 2.498, 7.439], [12.165, 1.074, 13.333], [4.37, 5.417, 2.844], [7.498, 0.879, 8.047], [1.376, 9.475, 2.153], [8.709, 10.76, 12.282], [1.229, 4.752, 8.473], [7.108, 6.976, 2.421], [13.096, 14.489, 2.567]]}}, "structure_relaxed_by_dft": {"cubic_cell_side_angstrom": 14.952, "positions_angstrom": {"Ge": [[1.534, 11.923, 13.51], [13.63, 13.189, 10.676], [9.425, 5.511, 2.616], [12.072, 10.086, 9.534], [7.105, 5.898, 12.198], [5.859, 2.695, 2.411], [2.88, 7.371, 6.24], [13.243, 7.482, 6.148], [3.331, 14.474, 0.369], [13.227, 3.685, 13.557], [11.331, 3.275, 4.655], [9.393, 0.779, 10.154], [10.689, 8.525, 1.653], [4.575, 10.573, 6.343], [0.324, 9.778, 12.93], [3.976, 3.595, 13.803], [11.762, 1.34, 1.062], [3.169, 0.422, 3.979], [4.614, 9.941, 0.692], [0.48, 2.672, 3.701], [0.954, 1.345, 12.825], [11.228, 12.426, 2.548], [0.588, 2.909, 10.57], [9.217, 0.8, 1.458], [10.003, 8.208, 10.647], [9.899, 13.155, 7.161], [13.821, 9.839, 2.735], [11.651, 0.707, 4.5], [13.047, 3.655, 8.22], [8.782, 8.969, 14.531], [0.64, 9.725, 8.56], [11.711, 9.602, 5.485]], "Sb": [[5.922, 2.453, 10.148], [1.362, 6.065, 12.756], [7.435, 12.909, 14.329], [8.911, 4.716, 7.432], [3.096, 3.207, 7.184], [8.667, 2.459, 13.514], [0.787, 6.983, 1.604], [7.183, 7.726, 5.14], [6.218, 9.786, 11.577], [6.224, 13.411, 3.412], [5.238, 14.122, 7.639], [2.979, 11.159, 9.603]], "Te": [[4.179, 11.833, 13.716], [7.434, 0.3, 12.123], [3.641, 1.024, 12.94], [12.957, 7.381, 3.212], [5.5, 1.204, 4.897], [4.081, 5.027, 11.461], [13.768, 4.061, 5.616], [9.707, 9.962, 3.767], [1.41, 13.221, 11.163], [9.727, 6.878, 13.038], [0.581, 13.79, 0.041], [13.604, 4.803, 11.271], [6.278, 0.24, 0.979], [3.387, 1.176, 9.136], [3.416, 12.849, 3.218], [0.772, 3.599, 14.539], [12.362, 14.211, 6.551], [0.664, 9.022, 5.931], [1.252, 0.951, 5.693], [10.119, 13.509, 14.88], [14.083, 1.304, 9.071], [11.455, 5.014, 0.11], [1.862, 5.057, 4.236], [3.196, 6.666, 0.095], [4.322, 8.762, 8.24], [10.169, 10.442, 7.462], [12.848, 3.554, 2.085], [13.876, 11.808, 8.322], [7.454, 7.766, 9.937], [10.06, 13.141, 9.827], [9.357, 14.432, 3.881], [14.165, 7.651, 14.143], [9.965, 6.254, 5.213], [2.693, 1.833, 1.838], [2.201, 8.66, 11.532], [6.807, 11.912, 6.155], [13.001, 10.849, 12.096], [5.986, 5.12, 5.561], [12.354, 10.496, 0.659], [13.244, 11.656, 4.588], [8.628, 3.895, 11.007], [6.599, 4.051, 14.715], [4.34, 8.868, 4.352], [2.673, 12.319, 6.927], [5.265, 4.888, 8.592], [13.654, 7.943, 9.144], [6.163, 8.179, 14.08], [8.42, 3.113, 3.337], [6.963, 11.081, 1.656], [5.578, 12.715, 10.082], [10.812, 6.33, 8.885], [10.656, 2.457, 7.383], [12.409, 1.199, 13.427], [4.383, 5.518, 3.028], [7.477, 1.097, 8.115], [1.391, 9.709, 2.067], [8.736, 10.804, 12.412], [1.209, 4.742, 8.613], [7.178, 7.07, 2.395], [13.212, 14.628, 2.576]]}}, "run_times": ["melt and quench on a learned NEP in LAMMPS, and an anneal on PET-MAD-S 1.6, 6 runs (96 to 104 atoms): 940 to 1,360 s each on 4 vCPUs (AMD EPYC).", "r²SCAN+rVV10 relaxation in VASP, 6 runs (96 to 104 atoms): 573 to 1,409 s each on 16 vCPUs (AMD EPYC, Intel Xeon).", "r²SCAN response to a field in VASP, with no result, 3 runs: 68 to 140 s each on 16 vCPUs (AMD EPYC).", "r²SCAN+rVV10 elastic constants in VASP, 6 runs (96 to 104 atoms): 763 to 1,291 s each on 16 vCPUs (AMD EPYC, Intel Xeon).", "HSE06 levels in VASP, 4 runs (96 to 104 atoms): 227 to 342 s each on 16 vCPUs (AMD EPYC, Intel Xeon).", "r²SCAN optical spectrum in VASP, 4 runs (96 to 104 atoms): 441 to 1,061 s each on 16 vCPUs (AMD EPYC).", "r²SCAN response to a field in VASP (104 atoms): 5,104 s on 16 vCPUs (AMD EPYC).", "r²SCAN+rVV10 force constants in VASP (104 atoms): 682 s on 16 vCPUs (AMD EPYC)."]}